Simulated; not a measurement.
{"formula": "ZrCo2B2", "space_group": "I4/mmm", "property": "relaxed structure and formation energy", "method": {"name": "r²SCAN", "program": "dft", "known_error": "On alloys and other crystals with few anions or none in our tests, it missed measured formation enthalpies by 0.05 eV per atom and volumes by 1.5% on average. Its competing phases and elements may have used any of our builds. Put on one zero, their energies agreed within 0.13 meV per atom in nine of ten, but about one magnetic run in fifty ended in another state."}, "notes": ["A learned potential took the relaxation's first steps, and DFT finished it. No distortion of lower symmetry was looked for, except any that an order of spins or orbitals brings, so the crystal may be unstable against one.", "The hull is built from a list of measured and predicted phases of these elements, in the same method. Most of those were relaxed by a learned potential and then loosely by DFT, which in a few left the potential's cell as it was.", "In our tests the cohesive energies of 22 transition metals missed by 0.4 eV per atom on average, and a compound carries its elements' errors in proportion.", "The states at the Fermi level are averaged over about 0.1 eV.", "The formation energy is relative to ω-Zr (lower in r²SCAN than its usual form), ferromagnetic fcc Co (lower in r²SCAN than its usual form) and α-rhombohedral B.", "Our list of phases has no other structure of this formula, so none was compared.", "r²SCAN puts the magnetic metals Cr, Fe and Co too low in energy beside many of their compounds, so one that has been made can seem unstable, most of all where that element is among its competing phases. In our tests, the formation energies of CoSb, Co₂P, Zr₂Co, HfCo₂, FeGe, FeSi and Cr₃Si lay about 0.1 to 0.2 eV per atom above measured ones, but those of Pt's alloys with Cr or Fe (CrPt₃, FePt, FePt₃ and Fe₃Pt) lay about as far below."], "values": {"formation_energy_eV_per_atom": -0.613, "energy_above_hull_meV_per_atom": 25, "cohesive_energy_eV_per_atom": 6.12, "band_gap_eV": 0.0, "states_at_fermi_level_per_eV_per_atom": 0.34, "unenhanced_sommerfeld_coefficient_mJ_per_K2_per_mol_of_atoms": 0.8, "density_g_per_cm3": 7.5, "volume_Å3_per_atom": 10.21, "magnetic_order": "none", "dimensions_of_bonding": 3, "is_polar": false, "nearest_neighbours_Å": {"B–B": 2.04, "Co–B": 2.06, "Zr–B": 2.65}, "neighbours": {"Zr": "8 B at 2.65 Å, 8 Co at 2.74 Å and 4 Zr at 3.46 Å [2 more B at 3.24 Å]", "Co": "4 B at 2.06 Å, 4 Co at 2.45 Å and 4 Zr at 2.74 Å [CoB₄ tetrahedron, angles 107 to 115°]", "B": "1 B at 2.04 Å, 4 Co at 2.06 Å and 4 Zr at 2.65 Å"}, "lowest_mixture_of_other_formulas": [{"formula": "ZrB2", "space_group": "P6/mmm", "share_of_atoms": 0.6, "formation_energy_eV_per_atom": -1.063, "structure_is_from": "the Materials Project"}, {"formula": "Co", "share_of_atoms": 0.4}], "energy_above_that_mixture_meV_per_atom": 25}, "structure": {"cell": {"a": 3.461, "c": 8.522}, "sites": [["Zr", "2a", 0, 0, 0], ["Co", "4d", 0, 0.5, 0.25], ["B", "4e", 0, 0, 0.3801]], "relaxed_in": "r²SCAN", "before_relaxation": {"source": "a calculated one, made by putting other elements into a structure from the Materials Project or the Crystallography Open Database and relaxing it with the learned potential PET-OMat", "space_group": "I4/mmm", "cell": {"a": 3.481, "c": 8.536}, "sites": [["Zr", "2a", 0, 0, 0], ["Co", "4d", 0, 0.5, 0.25], ["B", "4e", 0, 0, 0.3824]]}}, "notes_on_the_results": {"notes": ["The relaxed crystal is itself among the listed phases, one from OQMD.", "No lower state came from starting with parallel or opposed spins."]}, "run_times": {"relaxation_and_ground_state": ["The learned potential PET-OMat, first guess at the structure, which DFT may not use (5 atoms): 8 s on 4 vCPUs (Intel Xeon).", "r²SCAN single point, 10 runs: from 2 s (5 atoms, 600 k-points, light settings) to 24 s (5 atoms, 600 k-points, spin-polarised, light settings) on 4 vCPUs, summing to 1.7 min.", "r²SCAN relaxation (5 atoms, 864 k-points, 6 steps): 7 s on 4 vCPUs (Intel Xeon 6975P-C).", "r²SCAN single point with band energies (5 atoms, 864 k-points, bands at 348 k-points): 20 s on 4 vCPUs (AMD EPYC 7R43).", "Together these used 9.3 vCPU-minutes."]}}